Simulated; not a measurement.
{"formula": "CsEuAt3", "space_group": "Cmcm", "property": "electric field gradients and quadrupole couplings", "method": {"name": "r²SCAN+rVV10", "program": "dft", "known_error": "In our tests on 74 crystals, none a known magnet or with a U, 83 quadrupole couplings lay typically 10% from the measured ones, but small ones can be far off, and in four salts with nearly degenerate d orbitals Fe's Mössbauer splittings were mostly 1.6 to 3 times too large."}, "notes": ["The gradients are for atoms at rest. Vzz is the tensor's principal value of largest size. A coupling is the size of eQVzz/h, for the isotope's tabulated quadrupole moment Q (Stone, IAEA, INDC(NDS)-0833, 2021). A site's number counts its element's sites in the structure's order.", "Spin–orbit coupling is left out, which can move the gradients at and beside Eu and At. In our tests it moved some heavy elements' by next to nothing, and Bi's in Bi₂Se₃ by over half.", "We haven't compared a gradient at Eu with measurement, so the known error doesn't cover it.", "We haven't compared a gradient at At1 and At2 with measurement, so the known error doesn't cover it.", "The gradients are those of the magnetic state, whose order, uneven filling of the orbitals or slight distortion can give a site a gradient or an asymmetry that the structure's symmetry forbids. Where it makes a site's atoms differ, the largest is given. An NQR line leaves out the hyperfine field of that order, which would split it.", "The remaining notes are on the crystal's structure and ground state.", "Nearly all the compounds of At from which the hull is built are copies of like elements' compounds, so a missing competing phase is likelier than usual.", "r²SCAN puts Eu's filled 4f levels too high, which narrows the gap of a compound of divalent Eu or closes it, and its volume can be 5% too small. Spin–orbit coupling, left out unless a result names it, is strong in At. In our r²SCAN tests it raised four astatides' formation energies by 0.2 eV per At atom, lowered KAtF₄'s by as much, and narrowed the astatides' gaps by up to 0.9 eV.", "The ground state's two gaps alone don't show whether spin–orbit coupling has inverted the bands.", "The gap in r²SCAN+rVV10 is typically 20 to 30% too narrow, by our tests.", "With spin–orbit coupling a gap in r²SCAN+rVV10 is usually too narrow, unless the bands are inverted, so it needn't be nearer the real one than the gap without.", "r²SCAN+rVV10 can choose the wrong magnetic order, or give one to a crystal that really has none."], "caution": "Some of these results are doubtful; see the notes after them.", "structure": {"cell": {"a": 4.844, "b": 15.893, "c": 12.67}, "sites": [["Cs", "4c", 0, 0.2512, 0.25], ["Eu", "4a", 0, 0, 0], ["At", "4c", 0, 0.9447, 0.25], ["At", "8f", 0, 0.3597, 0.5449]], "relaxed_in": "r²SCAN+rVV10", "starting_structure": "a guess, made by putting other elements into another crystal's structure, with its cell estimated from like compounds, by learned potentials and a fit to DFT's volumes"}, "values": {"sites": {"Cs": {"Vzz_1e21_V_per_m2": 2.05, "asymmetry": 0.07, "Vzz_axis": "along a", "isotope": "133Cs", "quadrupole_coupling_size_MHz": 0.17, "highest_NQR_line_MHz": 0.036}, "Eu": {"Vzz_1e21_V_per_m2": 1.74, "asymmetry": 0.3, "isotope": "151Eu", "quadrupole_coupling_size_MHz": 38.0, "highest_NQR_line_MHz": 11.2}, "At1": {"Vzz_1e21_V_per_m2": -24.3, "asymmetry": 0.98}, "At2": {"Vzz_1e21_V_per_m2": -18.1, "asymmetry": 0.37}}}, "ground_state": {"method": "r²SCAN+rVV10", "program": "dft", "energy_above_hull_meV_per_atom": 0, "magnetic_order": "antiferromagnetic", "kind_of_order_is_decided_in_this_method": false}, "notes_on_the_results": {"notes": ["Where the asymmetry is near 1, Vzz's sign and axis say little.", "The remaining notes are on the crystal's structure and ground state.", "The magnetic order is undecided, since the lowest states are too close to rank with confidence.", "The gap depends on the order: in r²SCAN+rVV10 and on the same k-points, another state, with a net moment of 7.0 μB per formula unit, has a gap that is 0.09 eV narrower."]}, "run_times": {"this_property": ["r²SCAN+rVV10 single point with electric field gradients (10 atoms, 96 k-points, spin-polarised): 69 s on 16 vCPUs (Intel Xeon)."]}}